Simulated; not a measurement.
{"formula": "YRhIr", "space_group": "Imma", "property": "Bader charges", "method": {"name": "r²SCAN, with Bader's analysis of the density", "program": "our DFT code", "known_error": "In our tests on over 100 crystals, our DFT code's and VASP's mean charges of an element differed by 0.01 e in the median, and by about 0.3 e at most, in perchlorates, where our DFT code's match a calculation with all the electrons."}, "notes": ["A Bader charge is not an oxidation state: in a salt it's usually smaller, and in an alloy it also counts how the atoms share the space.", "Our own script averages the atoms' charges, and gives any maximum of the density on a bond between two like atoms of a non-metal or metalloid to those atoms.", "Electrons between the atoms, as in an electride, count as an atom's unless the density has a maximum there.", "The values leave out spin–orbit coupling."], "values": {"mean_charges_e": {"Y": 1.7, "Rh": -0.68, "Ir": -1.02}, "mean_basin_volumes_Å3": {"Y": 14.2, "Rh": 18.2, "Ir": 20.7}}, "structure": {"cell": {"a": 5.313, "b": 5.303, "c": 7.538}, "sites": [["Y", "4e", 0, 0.25, 0.6239], ["Rh", "4a", 0, 0, 0], ["Ir", "4c", 0.25, 0.25, 0.25]], "relaxed_in": "r²SCAN", "starting_structure": "a calculated one from the Alexandria database"}, "ground_state": {"method": "r²SCAN", "program": "our DFT code", "energy_above_hull_meV_per_atom": 0, "magnetic_order": "none"}, "run_times": {"this_property": ["Our DFT code, r²SCAN single point with Bader charges (6 atoms, 800 k-points): 21 s on 4 vCPUs (AMD EPYC)."]}}